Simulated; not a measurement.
{"formula": "HfTa4Fe5", "space_group": "P4/mmm", "property": "magnetic ground state among collinear orders", "method": {"name": "r²SCAN", "program": "dft", "known_error": "On metals of V to Ni other than oxides and halides in our tests, it told rightly whether a magnet has a net moment or is an antiferromagnet in 82 of 96, made strong magnets' net moments 14% too large on average, and gave moments to 13 of 22 that have no magnetic order. Its competing phases and elements may have used any of our builds. Put on one zero, their energies agreed within 0.13 meV per atom in nine of ten, but about one magnetic run in fifty ended in another state."}, "notes": ["The moments are spins alone, and a site's is that within a sphere whose radius is about 0.4 of its atom's shortest bond.", "A label such as Ta1 counts that element's sites, in the structure's order.", "The values with spin–orbit coupling rest on a further run, with no atom moved and the spins started along c. All the others leave it out.", "The polarisation is averaged over about 0.1 eV.", "Moments that are too large can reverse the polarisation's sign, as they do in iron.", "r²SCAN puts the magnetic metals Cr, Fe and Co too low in energy beside many of their compounds, so one that has been made can seem unstable, most of all where that element is among its competing phases.", "In our tests r²SCAN made most magnetic metals' net moments too large, a few by over half. A weak moment can be several times too large, and even a large one may not be real."], "caution": "Some of these results are doubtful; see the notes after them.", "values": {"magnetic_order": "ferromagnetic", "kind_of_order_is_decided_in_this_method": true, "net_moment_μB_per_formula_unit": 4.07, "magnetisation_T": 0.33, "site_moments_μB": {"Hf": -0.3, "Ta1": -0.34, "Ta2": -0.32, "Fe1": 1.57, "Fe2": 1.35, "Fe3": 1.54}, "spin_polarisation_at_fermi_level_percent": 67, "with_spin_orbit": {"sizes_of_spin_moments_μB": {"Hf": 0.3, "Ta": 0.33, "Fe": {"from": 1.37, "to": 1.59}}, "net_spin_moment_μB_per_formula_unit": 4.2}, "without_it_on_the_same_k_points": {"sizes_of_spin_moments_μB": {"Hf": 0.3, "Ta": 0.33, "Fe": {"from": 1.35, "to": 1.58}}, "net_spin_moment_μB_per_formula_unit": 4.09}, "list_of_orders": [{"order": "parallel spins", "energy_meV_per_magnetic_atom": 0}, {"order": "spins opposed in none of the Fe2–Fe3 pairs at 3.00 Å, half of the Fe1–Fe3 pairs at 3.04 Å, none of the Fe1–Fe1 pairs at 3.07 Å and none of the Fe2–Fe2 pairs at 3.35 Å", "energy_meV_per_magnetic_atom": 8.6}, {"order": "spins opposed in none of the Fe2–Fe3 pairs at 3.00 Å, all of the Fe1–Fe3 pairs at 3.04 Å, none of the Fe1–Fe1 pairs at 3.07 Å and none of the Fe2–Fe2 pairs at 3.35 Å", "energy_meV_per_magnetic_atom": 9.8}, {"order": "spins opposed in all of the Fe2–Fe3 pairs at 3.00 Å, none of the Fe1–Fe3 pairs at 3.04 Å, none of the Fe1–Fe1 pairs at 3.07 Å and none of the Fe2–Fe2 pairs at 3.35 Å", "energy_meV_per_magnetic_atom": 10.0}]}, "structure": {"cell": {"a": 3.075, "c": 15.426}, "sites": [["Hf", "1a", 0, 0, 0], ["Ta", "2g", 0, 0, 0.2025], ["Ta", "2g", 0, 0, 0.4011], ["Fe", "1d", 0.5, 0.5, 0.5], ["Fe", "2h", 0.5, 0.5, 0.1086], ["Fe", "2h", 0.5, 0.5, 0.3031]], "relaxed_in": "r²SCAN", "starting_structure": "a calculated one from the Alexandria database"}, "ground_state": {"method": "r²SCAN", "program": "dft", "energy_above_hull_meV_per_atom": 71}, "notes_on_the_results": {"notes": ["By their coarse meshes of k-points, the list's energies can be several meV off.", "The opposed moments on Hf and Ta are too small to count in the order's name, and over 0.5 μB they would make it ferrimagnetic.", "This is the lowest state found from 33 collinear starts. The list's distances and energies, per Fe, are from rougher runs with fewer k-points, on the structure relaxed from parallel spins. With the two compared states relaxed and with the full k-points, the best other state (spins opposed in all of the Fe2–Fe3 pairs at 3.00 Å, none of Fe1–Fe3 at 3.04 Å, none of Fe1–Fe1 at 3.07 Å and none of Fe2–Fe2 at 3.35 Å) lies 5.5 meV per Fe higher. The list leaves out further states, from +13.3 up."]}}